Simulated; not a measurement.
{"title": "I* + H* → HI(g), at neighbouring atoms of two dimers in one row (Si–I and Ge–H) on otherwise H-covered Si(001)-2×1", "sort": "recombinative desorption", "process": "epitaxy on Si from the vapour, or its doping, pretreatment or contamination", "equation": "I* + H* → HI(g)", "surface": "H-covered Si(001)-2×1: rows of dimers, eight to a cell. Each dangling bond bears H, except at the reacting site. The site is neighbouring atoms of two dimers in one row (Si and Ge), of which the first bears I and the second H. In the equation, * marks a group on the surface.", "series": [{"series": "recombinative desorption, as the reaction changes (crystal: Si; face: (001)-2×1; cover of the other sites: H; site: neighbouring atoms of two dimers in one row; site's atoms: Si and Ge)", "what_changes": "the reaction", "here": "I* + H* → HI(g), at neighbouring atoms of two dimers in one row (Si–I and Ge–H)"}, {"series": "recombinative desorption, as the site's atoms change (reaction: I* + H* → HI(g); crystal: Si; face: (001)-2×1; cover of the other sites: H; site: neighbouring atoms of two dimers in one row)", "what_changes": "the site's atoms", "here": "at neighbouring atoms of two dimers in one row (Si–I and Ge–H)"}, {"series": "recombinative desorption, as the site changes (reaction: I* + H* → HI(g); crystal: Si; face: (001)-2×1; cover of the other sites: H; site's atoms: Si and Ge)", "what_changes": "the site", "here": "at neighbouring atoms of two dimers in one row (Si–I and Ge–H)"}, {"series": "recombinative desorption, as the cover of the other sites changes (reaction: I* + H* → HI(g); crystal: Si; face: (001)-2×1; at neighbouring atoms of two dimers in one row (Si–I and Ge–H))", "what_changes": "the cover of the other sites", "here": "H"}], "method": {"slab": "The slab has 7 atomic layers, and was built at the bulk's r²SCAN+rVV10 lattice constants. Its lowest two layers are held, as is the underside's ending of H. The top's reconstruction and cover were chosen, and weren't tested against others. For this record DFT relaxed all but the 64 held atoms of the slab's 160 (GeSi₁₁₁H₄₇I), in a periodic cell of 15.37 by 15.37 Å at 90° (2.36 nm²) that is 25 Å high. Any DFT that went into making the slab beforehand, as for its lattice constants, was done in our DFT code, another plane-wave PAW code.", "dft": "Plane-wave PAW DFT in VASP 6.6.1, with a cutoff of 500 eV, the single k-point (0.25, 0.25), Gaussian smearing of 0.02 eV and a dipole correction. Each gas is one molecule in a box, at the same cutoff. The PAW datasets are VASP's Ge_d, H_GW, I and Si, whose projectors are applied in real space on slabs. Structures were converged on r²SCAN+rVV10's own forces, to 0.03 eV/Å unless a doubt says otherwise, by our optimiser, in which a learned potential only chooses the next point. Each energy is then a single point from a fresh start, with its total moment held at a whole number. Where a closed shell on a slab had orbitals that polarise easily, or a narrow gap, a start with opposed moments was tried too, and a triplet if that won, if the gap was narrow or, in r²SCAN+rVV10, if one atom had filled and empty levels close together. A molecule with a small gap was tried at other total moments. Other methods began from r²SCAN+rVV10's moments, and on a slab kept an open shell's total. The lowest state is given, and that search can miss a lower one. The values in HSE06-D3(BJ), rev-vdW-DF2 and RPBE are such single points on r²SCAN+rVV10's structures, and not those methods' own minima or saddles. RPBE has no dispersion term, so can put a state that dispersion binds, as it does a large adsorbed molecule, far too high. Short launches in RPBE start each run, seed its spins, and print the charges of r²SCAN+rVV10's orbitals, which they then hold still. Their energies and forces, of which VASP can warn, aren't used.", "search": "Paths were searched with the potential PET-MAD (PET-MAD-S 1.6, learned from r²SCAN without spin), with D3(BJ) added. From 1 choice of reacting atoms it relaxed 80 poses with the bonds half made, tried to climb from 1 of them to saddles, and drove the bonds from 10 other starts, and found 10 paths, repeats included. One of the lowest paths was then tried in DFT. A lower path, or another reaction altogether, may exist.", "zero_point_terms": "They are harmonic, from the vibrations of 11 atoms at and around the reacting bonds, with all the others held. Each is for r²SCAN+rVV10's own states, and needn't suit a method whose value is between others. DFT's are from central differences of 0.03 Å, which soften the turning of an X–H, so that a free H₂'s or HF's reads up to about 200i cm⁻¹. "}, "known_errors": ["This sort of step missed our check against measurements. Against 6 measured barriers to the desorption of H₂ from Si, Ge and diamond, and of HCl and HBr from Ge, with zero-point terms added and the lowest of our mechanisms for each, r²SCAN+rVV10 was off by 0.33 eV on average (15% of their mean size), and too high in 4. On the same structures the error was 0.34 eV (15%) in HSE06-D3(BJ), 0.43 eV (19%) in rev-vdW-DF2, 0.49 eV (21%) in RPBE. Of 8 differences over 0.3 eV between those cases, r²SCAN+rVV10 had the right sign in 8, and was off by 0.63 eV (39%) on average. Most of the references rest on desorption peaks with an assumed prefactor, and are uncertain by about 15%. The largest misses, on diamond, are each for one mechanism. These checks, and any counts of repeated searches, are from calculations in our DFT code, another code. On our DFT code's structures for 81 cases, VASP's barriers and energies differed from that code's by a mean 0.016 eV in r²SCAN+rVV10 (1.4% of their mean size), by 0.009 eV or less in HSE06-D3(BJ) and RPBE (under 1%), and by 0.031 eV in rev-vdW-DF2 (3%). In the 38 quickest of 64 cases that were repeated whole, r²SCAN+rVV10's values differed by a median 0.013 eV (1%). But three of those searches ended with another path or site, and had values up to fourfold, or 1.5 eV, apart.", "In 94 random steps of this kind, a second search with two to four times the tries found a path more than 0.1 eV lower, or one with no barrier, in 6, where barriers averaged 1.0 eV. Six slower ones hadn't ended, and neither search can find a mechanism that wasn't among its routes.", "In our DFT code, a finer k-mesh moved barriers and reaction energies by under 0.01 eV on average (under 1%), and by 0.17 eV at most.", "Energies are electronic ones, extrapolated to no smearing, with no zero-point, thermal or entropy terms and no spin–orbit coupling. They hold for this slab and coverage, and the slab's size wasn't varied for this case."], "reacting_bonds": {"site_and_mechanism": "the two groups join and leave", "bonds_to_form": ["I159–H160"], "bonds_to_break": ["Ge15–H160"], "bonds_free_to_break_or_stay": ["Si11–I159"]}, "outcome": "No saddle was found. The atoms were dragged into the product's bonding, and fell out of it when they were let go. So as far as it was followed, the step needs only the rise to the products apart. The rest of the way to the gas wasn't calculated.", "values": [{"quantity": "rise with no saddle", "definition": "The energy of the products apart less that of the surface before the step. r²SCAN+rVV10 found no saddle on the way. The other methods didn't test for one.", "eV": {"r²SCAN+rVV10": 2.97, "HSE06-D3(BJ)": 3.1, "rev-vdW-DF2": 2.9, "RPBE": 2.43}, "agreement": "The slab's 3 methods with dispersion span 0.20 eV, or 7% of r²SCAN+rVV10's value.", "zero_point_term_to_add_eV": {"r²SCAN+rVV10": -0.08}}, {"quantity": "reaction energy", "definition": "The energy of the products apart less that of the surface before the step. It's negative where the step releases energy. The surface after is the lowest of 3 relaxed forms.", "eV": {"r²SCAN+rVV10": 2.97, "HSE06-D3(BJ)": 3.1, "rev-vdW-DF2": 2.9, "RPBE": 2.43}, "agreement": "The slab's 3 methods with dispersion agree on the sign, and span 0.20 eV, or 7% of r²SCAN+rVV10's value. RPBE, without dispersion, has the same sign as r²SCAN+rVV10.", "zero_point_term_to_add_eV": {"r²SCAN+rVV10": -0.08}}], "notes": ["HSE06-D3(BJ)'s exact exchange is on VASP's coarser grid (PRECFOCK = Fast). "], "states": {"about": "All of these are r²SCAN+rVV10's, unless a key names another method. An atom's number is its place in the cell, and a bonded neighbour is any atom within about 1.3 times the sum of the covalent radii, which at a saddle can be a mere contact. Energies count from the surface before the step, with any arriving gas far away. Stiff vibrations are the harmonic ones above 1300 cm⁻¹, of the atoms around the reacting bonds alone. An atom's moment is that within its Voronoi cell. A slab's gap and edges are those of the whole thin slab at its k-points, surface states and underside included, so they aren't the material's own. Those points omit Γ, so they can overstate even the slab's gap, and serve only to compare states. Where a molecule has no bound empty level, its LUMO is a state of its box. The dipole is the whole cell's, and is positive where its positive end is on top. Bader's charges are left out where their basins were doubtful, and on a slab with covalent bonds between like atoms, where their signs can mislead. Hirshfeld's are on another scale, and are usually several times smaller. ", "in_order": [{"state": "the surface before the step", "is": "a minimum", "energy_eV": 0.0, "lengths_Å": {"I159–H160": 3.93, "Ge15–H160": 1.54, "Si11–I159": 2.48}, "stiff_vibrations_per_cm": [2074, 2161, 2164], "bonded_neighbours_Å": {"Si11": "Si27 2.35, Si23 2.35, Si12 2.41, I159 2.48", "Ge15": "H160 1.54, Si27 2.39, Si31 2.40, Si16 2.45", "I159": "Si11 2.48", "H160": "Ge15 1.54"}, "hirshfeld_charges_e": {"Si11": 0.05, "Ge15": 0.05, "I159": -0.06, "H160": -0.06}, "gap_eV": {"r²SCAN+rVV10": 1.97, "HSE06-D3(BJ)": 2.4}, "band_edges_from_the_vacuum_eV": {"r²SCAN+rVV10": {"highest_filled": -5.47, "lowest_empty": -3.5}, "HSE06-D3(BJ)": {"highest_filled": -5.72, "lowest_empty": -3.31}}, "dipole_e_Å": 0.09}, {"state": "the path's start", "is": "a minimum", "energy_eV": 0.0, "lengths_Å": {"I159–H160": 3.96, "Ge15–H160": 1.54, "Si11–I159": 2.48}}, {"state": "the path's end", "is": "no minimum, but the point to which the atoms were dragged", "energy_eV": 2.81, "lengths_Å": {"I159–H160": 1.61, "Ge15–H160": 3.85, "Si11–I159": 4.09}}, {"state": "the surface after the step", "is": "a minimum", "stiff_vibrations_per_cm": [2158, 2161], "bonded_neighbours_Å": {"Si11": "Si27 2.33, Si23 2.33, Si12 2.40", "Ge15": "Si27 2.39, Si31 2.39, Si16 2.46"}, "hirshfeld_charges_e": {"Si11": 0.01, "Ge15": 0.01}, "moments_muB": {"cell": 0.0, "Si11": 0.63, "Ge15": -0.56}, "gap_eV": {"r²SCAN+rVV10": 1.05, "HSE06-D3(BJ)": 1.42}, "band_edges_from_the_vacuum_eV": {"r²SCAN+rVV10": {"highest_filled": -5.12, "lowest_empty": -4.07}, "HSE06-D3(BJ)": {"highest_filled": -5.29, "lowest_empty": -3.88}}, "dipole_e_Å": 0.19}, {"state": "the leaving gas", "is": "a molecule of HI", "lengths_Å": {"I159–H160": 1.61}, "stiff_vibrations_per_cm": [2344], "bonded_neighbours_Å": {"I159": "H160 1.61", "H160": "I159 1.61"}, "hirshfeld_charges_e": {"I159": -0.04, "H160": 0.04}, "homo_lumo_gap_eV": {"r²SCAN+rVV10": 5.61, "HSE06-D3(BJ)": 6.2}}]}, "structures": {"about": "Positions in Å of the reacting groups and the atoms that hold them, with the vacuum along +z. The slab is periodic in its plane, so two bonded atoms may be printed a cell apart. The minima and saddles are r²SCAN+rVV10's.", "the path's start": "Si11 8.41 7.67 14.93; Si12 10.82 7.68 14.98; Ge15 8.40 11.53 15.03; Si16 10.85 11.53 14.99; Si23 7.79 5.74 13.74; Si27 7.79 9.60 13.75; Si31 7.79 13.47 13.76; I159 7.46 7.65 17.22; H160 7.84 11.52 16.45", "the surface after the step": "Si11 8.42 7.67 14.91; Si12 10.82 7.68 14.98; Ge15 8.41 11.54 15.01; Si16 10.86 11.54 14.99; Si23 7.79 5.74 13.75; Si27 7.76 9.59 13.78; Si31 7.79 13.48 13.75"}, "run_times": ["relaxations with the learned potential PET-MAD and D3(BJ) (160 atoms): 33 s on 8 vCPUs (Intel Xeon).", "search for the step's paths with the learned potential PET-MAD and D3(BJ) (160 atoms): 1,830 s on 16 vCPUs (Intel Xeon).", "r²SCAN+rVV10 relaxation in VASP, with the learned potential PET-MAD choosing the steps, 5 runs (158 to 160 atoms): 643 to 7,708 s each on 32 vCPUs (AMD EPYC, Intel Xeon).", "r²SCAN+rVV10 single point in VASP, after a rough start in RPBE, 8 runs (158 to 160 atoms): 919 to 8,437 s each on 32 vCPUs (AMD EPYC, Intel Xeon).", "r²SCAN+rVV10 search for saddles and their ends in VASP, with the learned potential PET-MAD choosing the steps (160 atoms): 39,206 s on 32 vCPUs (AMD EPYC).", "r²SCAN+rVV10 relaxation of a molecule in VASP, with the learned potential PET-MAD choosing the steps (2 atoms): 79 s on 8 vCPUs (Intel Xeon).", "r²SCAN+rVV10 single point of a molecule in VASP, after a rough start in RPBE (2 atoms): 102 s on 8 vCPUs (AMD EPYC).", "rev-vdW-DF2 single point of a molecule in VASP, after a rough start in RPBE (2 atoms): 23 s on 8 vCPUs (AMD EPYC).", "RPBE single point of a molecule in VASP, after a rough start in RPBE (2 atoms): 17 s on 8 vCPUs (Intel Xeon).", "HSE06-D3(BJ) single point of a molecule in VASP, after a rough start in RPBE (2 atoms): 28 s on 8 vCPUs (Intel Xeon).", "rev-vdW-DF2 single point in VASP, after a rough start in RPBE, 2 runs (158 to 160 atoms): 401 to 1,103 s each on 16 vCPUs (AMD EPYC, Intel Xeon).", "RPBE single point in VASP, after a rough start in RPBE, 2 runs (158 to 160 atoms): 382 to 547 s each on 16 vCPUs (AMD EPYC, Intel Xeon).", "HSE06-D3(BJ) single point in VASP, after a rough start in RPBE, 2 runs (158 to 160 atoms): 1,880 to 8,674 s each on 32 vCPUs (AMD EPYC, Intel Xeon).", "r²SCAN+rVV10 force constants by finite differences in VASP, 2 runs (158 to 160 atoms): 9,704 to 22,778 s each on 32 vCPUs (AMD EPYC).", "r²SCAN+rVV10 force constants by finite differences in VASP (2 atoms): 322 s on 8 vCPUs (Intel Xeon)."]}